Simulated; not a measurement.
{"step": "Si(CH3)(OH)* → CH3* + SiOH*", "face": "W(110)", "about": "Part of a network of reactions for the thermal atomic layer deposition of W on itself. The slab was cut from the crystal at rev-vdW-DF2's lattice (a = 3.172 Å), and is 6.7 Å thick, with its lowest 50% of atoms held. In rev-vdW-DF2's tests of this slab with Cl, CO and an adatom, a finer k-mesh than the energies' moved an energy of adsorption by up to 0.04 eV (2.1%), a wider cell (where the site was the same) by 0.010 eV (0.5%), and more held layers by 0.02 eV (0.8%), where the percentages are of those energies' mean size.", "method": "Plane-wave PAW DFT in our DFT code. rev-vdW-DF2 made the structures and vibrations, from starts that learned potentials proposed, and r²SCAN+rVV10, optB88-vdW and RPBE are single points on those structures. optB88-vdW is close kin to rev-vdW-DF2, so their agreement shows little, and RPBE has no dispersion, so it binds large fragments too weakly. A star marks what is adsorbed. Each fragment is alone in its cell on a clean face, where a film that grows is crowded and rough. Energies are electronic, with no zero-point energy unless they say so. The slab is W64, with its lowest 32 atoms held, in a cell of 1.14 nm² by 25 Å, with a dipole correction. Its k-mesh is 3×3 for structures and 3×3 for energies, which are extrapolated from a Gaussian smearing of 0.2 eV. Each energy had a search for lower electronic states. rev-vdW-DF2's also tested for a magnet, and the other methods have spin only where it found one. Wavenumbers are with the slab held still, so by the reduced mass the stretch of a bond to one of its atoms is too low, by up to about half where that atom is much the lighter. Reactants and products are each at their lowest found, and apart, from runs that aren't among those timed here. Atoms count as bonded within 1.22 times the sum of their covalent radii plus 0.1 Å, and hollows of different stacking aren't told apart.", "search": "The learned potential PET-MAD began 18 scans and 40 guesses with the bonds half made, and refined the lowest, which it also tried at 24 other places. Another learned potential climbed from 32 copies of the lowest tops. DFT tried 3 of the lowest paths, and a lower one may exist. Moves between sites and conformers are taken to be faster than the step. One calculator jumped between all these structures, which is the likely cause of any warning on its trajectory's energy.", "known_errors": ["Against 15 barriers of small molecules on Ru, Rh, Ir and NiAl, derived from measurements (three are those of functionals that match molecular beams, one of them RPBE), the mean absolute error was 0.41 eV (46% of the mean size) in rev-vdW-DF2, 0.50 (55%) in r²SCAN+rVV10, 0.35 (39%) in optB88-vdW and 0.16 (18%) in RPBE. On average rev-vdW-DF2 put the 7 from the gas 0.56 eV (77%) too low, the 5 splittings on the surface 0.29 eV (31%) too low and the 3 recombinations 0.28 eV (22%) too high. In rev-vdW-DF2, 29 differences between them of over 0.2 eV (0.87 on average) were 58% off, and 86% had the right sign. So rev-vdW-DF2 missed our pass mark (0.2 eV and 25%, with differences under 50% off and 85% right in sign). RPBE met it. Trends between faces are barely tested. No measured case had a halogen, a precursor or a large ligand, or was on Mo or a silicide.", "A random 162 steps were searched again on PET-MAD alone, about three times as hard and from another seed. In rev-vdW-DF2 its top was over 0.1 eV lower (about 14% of a typical barrier) in 24, and that much higher in 11. Only 10 of the lower ones were converged saddles that lead to the products, and those were at most 0.5 eV lower.", "As a test of the program alone, VASP made r²SCAN+rVV10 single points on the same structures for 1099 steps of smaller fragments without spin. Its barriers differed from our DFT code's by a mean 0.004 eV (0.6% of their mean size), and by at most 0.03."], "outcome": "The top is a saddle that was converged on DFT's forces, with a negative curvature along its mode. DFT relaxations from its two sides gave the structures before and after it. Those could stop at 0.05 eV/Å, so either may be a shelf and no true minimum.", "top_above_the_reactants_eV": {"rev-vdW-DF2": 0.58, "r²SCAN+rVV10": 0.53, "optB88-vdW": 0.64, "RPBE": 0.64, "range": "0.11 eV, 18% of their mean size (0.11 eV without RPBE)"}, "reaction_energy_eV": {"rev-vdW-DF2": -0.56, "r²SCAN+rVV10": -0.74, "optB88-vdW": -0.44, "RPBE": -0.47, "range": "0.30 eV, 54% of their mean size (0.30 eV without RPBE)", "signs": "agree"}, "rates": {"about": "By transition-state theory, at kT/h over the highest in free energy of the top and the two sides, with no tunnelling, diffusion or count of equivalent paths. Where two fragments meet, a constant is per site, and is to be multiplied by both coverages. The adsorbate's atoms vibrate harmonically on a rigid slab, with imaginary modes and those under 50 cm⁻¹ raised to that, which understates the entropy of what is loosely bound.", "°C": [200, 300, 400], "forward": {"rev-vdW-DF2_zero_point_change_to_the_top_eV": -0.05, "rev-vdW-DF2_prefactor_over_the_top_at_300_°C_per_s": "6.4e+12", "log10_rate_constant_per_s": {"rev-vdW-DF2": [7.1, 8.2, 8.9], "r²SCAN+rVV10": [7.6, 8.6, 9.3], "optB88-vdW": [6.5, 7.6, 8.4], "RPBE": [6.5, 7.7, 8.5], "range": [1.1, 1.0, 0.9], "range_without_RPBE": [1.1, 1.0, 0.9]}}, "backward": {"rev-vdW-DF2_zero_point_change_to_the_top_eV": 0.04, "rev-vdW-DF2_prefactor_over_the_top_at_300_°C_per_s": "8.3e+12", "log10_rate_constant_per_s": {"rev-vdW-DF2": [0.4, 2.6, 4.1], "r²SCAN+rVV10": [-1.0, 1.4, 3.1], "optB88-vdW": [1.0, 3.1, 4.6], "RPBE": [0.7, 2.9, 4.4], "range": [2.0, 1.7, 1.5], "range_without_RPBE": [2.0, 1.7, 1.5]}}}, "in_rev-vdW-DF2": {"apart": {"Si(CH3)(OH)*": "Si to 4 W; O to 1 W", "CH3*": "C to 3 W", "SiOH*": "Si to 4 W"}, "along_the_path": {"before": {"eV_against_the_top_on_the_structures_mesh": -0.32, "parting_C1–Si5_Å": 1.91, "bonded": "Si to 3 W"}, "top": {"eV_against_the_top_on_the_structures_mesh": 0.0, "parting_C1–Si5_Å": 2.2, "bonded": "C to 1 W; Si to 4 W"}, "after": {"eV_against_the_top_on_the_structures_mesh": -0.6, "parting_C1–Si5_Å": 3.0, "bonded": "C to 2 W; H to 1 W; Si to 4 W"}}, "at_the_top": {"bonds_to_the_slab_Å": {"C1–W(s)": [2.45], "Si5–W(s)": [2.47, 2.47, 2.74, 3.04]}, "own_bonds_Å": {"C1–H2": 1.1, "C1–H3": 1.11, "C1–H4": 1.12, "C1–Si5": 2.2, "Si5–O6": 1.66, "O6–H7": 0.97}, "bader_charge_e": -0.37, "bader_charges_e": {"C1": -0.53, "H2": 0.05, "H3": 0.05, "H4": -0.03, "Si5": 0.88, "O6": -1.38, "H7": 0.57}, "work_function_eV": {"clean": 5.02, "with_it": 4.7}, "d_band_centre_of_the_bonded_atoms_when_clean_eV": 0.0, "largest_move_of_a_slab_atom_Å": 0.08, "wavenumbers_cm-1": "193i 78 116 123 151 220 241 311 343 380 618 680 822 867 1226 1315 1370 2719 2916 3017 3693", "structure_Å": "C1 0.00 0.00 2.39; H2 0.96 0.00 2.92; H3 -0.81 -0.21 3.11; H4 -0.22 1.07 2.14; Si5 -0.43 -2.09 1.87; O6 -0.34 -2.44 3.49; H7 -0.49 -3.39 3.67; W(s) 0.40 -0.63 0.05; W(s) 1.27 -3.26 0.07; W(s) -1.52 -3.31 0.02; W(s) -2.42 -0.71 0.02"}}, "run_times": ["a search for a fragment's poses with the learned potential PET-MAD (71 atoms): 323 s on 16 vCPUs (AMD EPYC).", "a search for a step's saddles with the learned potential PET-MAD (71 atoms): 722 s on 16 vCPUs (AMD EPYC).", "rev-vdW-DF2 search for a saddle and its ends in our DFT code, with the learned potential PET-MAD choosing the steps, 2 runs (71 atoms): 1,917 to 1,936 s each on 16 vCPUs (Intel Xeon).", "rev-vdW-DF2 relaxation of a slab in our DFT code (64 atoms): 78 s on 16 vCPUs (Intel Xeon).", "rev-vdW-DF2 single point on a slab in our DFT code, with a search for lower electronic states, 3 runs (64 to 71 atoms): 122 to 507 s each on 16 vCPUs (AMD EPYC, Intel Xeon).", "r²SCAN+rVV10 single point on a slab in our DFT code, with a search for lower electronic states, 2 runs (64 to 71 atoms): 151 to 182 s each on 16 vCPUs (AMD EPYC).", "optB88-vdW single point on a slab in our DFT code, with a search for lower electronic states, 2 runs (64 to 71 atoms): 45 to 76 s each on 16 vCPUs (AMD EPYC, Intel Xeon).", "RPBE single point on a slab in our DFT code, with a search for lower electronic states, 2 runs (64 to 71 atoms): 29 to 106 s each on 16 vCPUs (AMD EPYC).", "searches for saddles and their ends with a learned potential, and not DFT (71 atoms): 28 s on one shared H100.", "rev-vdW-DF2 force constants of an adsorbate by finite differences in our DFT code, 2 runs (71 atoms): 610 to 1,015 s each on 16 vCPUs (AMD EPYC, Intel Xeon)."]}